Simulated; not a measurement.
{"formula": "La6RhAg2C", "space_group": "P2_1/c", "property": "orbital make-up of the electronic states", "method": {"name": "r²SCAN, with Löwdin's projections of the states", "program": "our DFT code", "known_error": "In our tests on 61 crystals, our DFT code and VASP agreed within 0.05 eV on a centre and 1 point on a share nine times in ten, but another choice of orbitals often changes a share by 10 to 60% of itself, and typically moves a centre by 0.1 eV, or by 0.3 for an early metal's d and 0.7 for a metal's p."}, "notes": ["Our DFT code projects the states on free atoms' orbitals, made orthogonal by Löwdin's method, and our own script averages over energy, so counts and shares are approximate.", "A shell's centre is the mean energy of the middle 80% of its filled states, over all its element's atoms, and its marks are the means around their 10% and 90% points. Its count includes its share of the bonds, so a formally empty shell has one too.", "Energies are from the Fermi level, and states are counted down to −12 eV, or −17 for La 5d and C 2p. A shell may have gaps between its marks, so its centre is a mean and needn't be a level. Weight in a distant band can pull a mark far out, and the centre too.", "Densities of states are of both spins, and are converged to about 5%, except beside narrow peaks and in dips. Those at the Fermi level are averaged over about 0.1 eV, so beside a steep edge they take in its tail.", "The rest of the states lies in shells that aren't named, such as most elements' outer s, or in no orbital, as between the atoms. Most metals' empty p shells aren't projected on, so their neighbours' counts and shares take in part of that weight.", "The d shell of La is wide enough to take in part of the neighbours' states, so its weight in the filled states and at the Fermi level can be too high.", "The f shell of La is empty in the free atom, so its count is mixed in from other states, and its weight in the filled states and at the Fermi level depends much on the projection."], "values": {"filled_shells": {"La 5d": {"electrons_per_atom": 2.1, "centre_eV": -1.63, "lower_mark_eV": -4.3, "upper_mark_eV": -0.2}, "La 4f": {"electrons_per_atom": 0.2, "centre_eV": -1.6, "lower_mark_eV": -4.0, "upper_mark_eV": -0.2}, "Rh 4d": {"electrons_per_atom": 8.3, "centre_eV": -2.83, "lower_mark_eV": -3.1, "upper_mark_eV": -2.1}, "Ag 4d": {"electrons_per_atom": 9.7, "centre_eV": -5.12, "lower_mark_eV": -5.2, "upper_mark_eV": -5.0}, "C 2p": {"electrons_per_atom": 3.1, "centre_eV": -1.85, "lower_mark_eV": -3.0, "upper_mark_eV": -0.8}}, "states_at_the_fermi_level_per_eV_per_atom": 0.98, "mean_states_per_eV_per_atom_in_ranges_from_the_fermi_level": {"−1.5 to 0 eV": 0.72, "−0.3 to 0 eV": 0.82, "0 to 0.3 eV": 0.89, "0 to 1.5 eV": 1.23}, "shares_at_the_fermi_level_percent": {"La 5d": 71, "La 4f": 6, "C 2p": 2, "Rh 4d": 2, "Ag 4d": 1, "the rest": 17}, "states_at_the_fermi_level_per_eV_per_atom_of_its_element": {"La 5d": 1.17, "La 4f": 0.099, "Rh 4d": 0.2, "Ag 4d": 0.054, "C 2p": 0.21}}, "structure": {"cell": {"a": 7.149, "b": 7.717, "c": 12.672, "beta": 123.23}, "sites": [["La", "4e", 0.1453, 0.1841, 0.4434], ["La", "4e", 0.2759, 0.7051, 0.448], ["La", "4e", 0.3703, 0.0232, 0.2607], ["Rh", "2a", 0, 0, 0], ["Ag", "4e", 0.2116, 0.0853, 0.7523], ["C", "2d", 0.5, 0, 0.5]], "relaxed_in": "r²SCAN", "starting_structure": "a calculated one from the Alexandria database"}, "ground_state": {"method": "r²SCAN", "program": "our DFT code", "energy_above_hull_meV_per_atom": 50, "magnetic_order": "none"}, "notes_on_the_results": {"notes": ["Within 1.5 eV of the Fermi level the density of states, per eV and atom and averaged over about 0.1 eV, is highest (1.50) at the upper end of that range. Within 1.5 eV of the Fermi level it is lowest (0.36) at −1.45 eV."]}, "run_times": {"this_property": ["Our DFT code, r²SCAN single point with density of states (20 atoms, 100 k-points, 567-point k-mesh for the density of states): 1.7 min on 16 vCPUs (AMD EPYC)."]}}